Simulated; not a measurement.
{"subject": "ZnO with Sb on 2.78% of the Zn sites (1.2×10²¹ cm⁻³)", "series": ["Dopants on 2.78% of the Zn sites of ZnO (1.2×10²¹ cm⁻³)", "Sb on Zn in ZnO"], "host": {"name": "ZnO", "space_group": "P6_3mc", "conventional_vectors_ang": {"a": [3.235, 0.0, 0.0], "b": [-1.618, 2.802, 0.0], "c": [0.0, 0.0, 5.212]}, "about": "Its lattice was relaxed beforehand in our DFT code, with r²SCAN.", "conduction_edge_at": "Γ", "valence_edge_at": "Γ"}, "cell": {"about": "One neutral dopant in a periodic cell with the undoped lattice, so the dopants form an ordered array, all of them substitutional, with no pairs, clusters or compensating defects. It doesn't show whether so much can be dissolved, or how much of it would be active in a real sample. In particular, one neutral dopant can't form a negative DX centre by taking another's electron.", "formula": "Zn35O36Sb", "nearest_dopants_apart_ang": 9.7, "vectors_ang": [[9.706, 0.0, 0.0], [4.853, 8.406, 0.0], [0.0, 0.0, 10.423]]}, "structure": {"method": "r²SCAN in VASP 6.6.1 (our patched build), on a k-mesh of 3×3×3, through Γ, with our own optimiser. PBEsol first relaxed 6 starts with no symmetry in a cell of 72 atoms: the dopant on its site, with its neighbours moved out or in, with a bond broken in either of two ways, and shaken. r²SCAN then relaxed the lowest few there, each with the symmetry that it nearly had, and the best once more with no symmetry and a bond stretched. That search was repeated in a cell of 32 atoms, where free electrons cost more, and its best form, if new, was tried too. A form with less symmetry is taken only if it's lower by about 0.03 eV. In r²SCAN, a dopant whose valence differs from the replaced atom's began with a moment, and unless one is given lost it, or was lower without it. A hybrid's own relaxation, which wasn't run, might trap a carrier that this leaves free.", "known_error": "The search can miss a lower form for a dopant with two or more spare electrons. ", "site": "Zn site, beside 4 O", "point_group": "3m", "keeps_the_site's_symmetry": true, "dopant's_move_ang": 0.17, "bonds_ang": ["O 2.040", "O 2.040", "O 2.040", "O 2.524"], "the_replaced_atom's_bonds_ang": ["O 1.971", "O 1.971", "O 1.971", "O 1.978"], "atoms_near_the_dopant_ang": ["Sb 0.000 0.000 0.000", "O 1.581 -0.913 -0.909", "O -1.581 -0.913 -0.909", "O 0.000 1.826 -0.909", "O 0.000 0.000 2.524", "Zn -1.689 -0.975 2.588", "Zn 0.000 1.951 2.588", "Zn 1.689 -0.975 2.588", "Zn 1.637 2.832 -0.176", "Zn -1.634 -2.834 -0.176", "Zn 3.271 0.002 -0.176", "Zn 1.634 -2.834 -0.176", "Zn -3.271 0.002 -0.176", "Zn -1.637 2.832 -0.176", "O 0.000 0.000 -3.486", "Zn -1.617 -0.934 -2.956", "Zn 0.000 1.867 -2.956", "Zn 1.617 -0.934 -2.956", "O 1.594 2.790 1.789", "O -1.619 -2.776 1.789", "O 3.214 -0.014 1.789", "O 1.619 -2.776 1.789", "O -3.214 -0.014 1.789", "O -1.595 2.790 1.789", "O 3.229 1.864 -0.780", "O 0.000 -3.728 -0.780", "O -3.229 1.864 -0.780"], "notes": ["Another site or form lies close, and the other methods might prefer it."]}, "lattice_strain": {"method": "r²SCAN in VASP 6.6.1 (our patched build): the doped cell's stress, less the undoped cell's and corrected for the plane waves' cutoff and the forces left on its atoms, over the host's stiffness. This is the strain that would free the cell, to first order, averaged over the dopant's orientations. It includes the free carriers' own effect. The bands below are at the undoped lattice, and the gap's further change is the undoped host's under this strain, in r²SCAN.", "known_error": "Against measured lattices, for 17 dopants in Si, Ge, diamond, GaAs, GaSb and two oxides, the median error in the strain over the dopants' density was 0.25 Å³, or 9%, with every sign right, which passed our check. In those oxides, Nb's in SrTiO₃ was 1% too large, and Sn's in In₂O₃ 37% too small. It has no layered host.", "mean_linear_strain_percent": 0.495, "by_axis_percent": {"across c": 0.224, "along c": 1.036}, "linear_strain_over_the_dopants'_density_ang3": 4.21, "gap's_further_change_eV": -0.032}, "bands": {"method": "Each method is a self-consistent run in VASP 6.6.1 (our patched build) on the structure above, with a Gaussian smearing of 0.08 eV and no spin–orbit coupling. Our own script unfolds its orbitals by projecting them on the host's Bloch states. A doped cell's band edge is where most of the weight of the host's edge state has gone, so the dopant's own states may lie in the gap beyond it. Where the dopant splits degenerate states, an edge or valley is the mean of those that fold onto one k-point of the cell. Changes are from the same cell with no dopant, and an edge's own shift is against the mean potential at the cores of the host's atoms beyond the dopant's neighbours. A share on an atom is that of the weight within all the atoms' spheres. Carriers count as free where over half of their orbital (or 35%, if that gives a whole number of them) lies on the host's few states nearest the edge, or nearly all on its nearest dozen, and the edge itself holds some. Two filled orbitals that share one such state evenly count as one. The plane waves reach 430 eV, with the PAW files O_GW, Sb_GW and Zn_GW. The undoped host's Fermi surface for that many carriers comes from fine k-meshes of its primitive cell, in the same method, at 0 K, and gives the rigid bands' values. The unfolded band's shift and slope at one pair of k-points then give the values with the dopant, and those with the same carriers in a uniform background in its place. Those points lie away from the array's Bragg planes, on HSE06's surface for the nearest of 0.5, 1, 2 or 3 carriers in the cell. An ordered array also slows an orbital just by mixing in the host's states that it folds nearby, as a random alloy wouldn't. So the slope is divided by that which the same mixture of up to 14 of the nearest would have in the rigid bands. The Fermi level and the edges keep the array's repulsion between those states, except among nearly level ones, whose mean is taken. The optical mass is ne²/ε₀ωp², with ωp unscreened, so a measured plasma edge lies lower by about √ε∞. It has no enhancement by phonons. None of these functionals has the carriers' dynamical screening, which narrows a real doped crystal's gap, and only the hybrid has part of their exchange. The absorption edge is the lowest vertical transition that the carriers don't block, whether or not it's allowed, with no excitons or band tails. The band that holds no carriers is taken to shift as its edge does. The array folds host states near the conduction edge onto each other, and the dopant's self-consistent potential mixes them. The scattering potential is the root-mean-square matrix element between those that first become nearly level, about 1.05 eV from the edge and 0.60 Å⁻¹ apart, times the cell's volume. Where a second band is nearly level at the same wavevector, the mean includes the element with it too, which may be zero by symmetry. In the Born approximation the rate of scattering between them goes as its square. It isn't a mobility, and says nothing of scattering between other states. It's left out where the dopant mixes them strongly with further levels. Levels are from the doped cell's valence edge, and their ranges are over the k-points that were run. The dopant's own are the states with over a quarter of their weight on it, within the energies that were looked at.", "known_error": "The masses missed our check against measured plasma energies: for 10 pairs of host and dopant, HSE06's median error was 32%, and the meta-GGAs' 19 to 34%. In HSE06, Mo in In₂O₃ got no mass, and counts as a miss. P in Ge was within 1%, Sn in In₂O₃ about 10% too light, C in GaAs 45% too heavy, and Nb in SrTiO₃ 65% too light. Two labs' masses for Al in ZnO themselves differ by a factor of 1.8. The rise of the absorption edge, or of the Fermi level over the valence edge, missed our check: for 10 donors in oxides and GaN, HSE06's was always above the measured one, by a median of 0.24 eV, or 82%, and the meta-GGAs' by 0.23 to 0.29 eV. It had the right order in 39 of the 41 pairs of one lab's samples that differ by over 0.05 eV. The gap's narrowing by carriers missed our check: for Si in β-Ga₂O₃ and Zn in GaAs, HSE06 gave only about 12% of that inferred from measurements, and the meta-GGAs about 5%. Which of a dopant's carriers are bound, and its own levels, weren't checked against measurements, and one dopant in a cell can't be a mixture of charge states. Mo on 6.25% of In₂O₃'s In sites has no free electrons here in HSE06, though measured Mo-doped films have 2 to 5×10²⁰ cm⁻³. In our tests on F in ZnO and Al in Si, a cutoff of 620 eV with finer grids moved the meta-GGAs' change of gap, Fermi level and mass by at most 1%. For Al in 54 atoms of Si, a finer k-mesh moved HSE06's by 3%, 1% and under 1%. The array's shape matters. For 147 dopants in two shapes of cell, scaled to one concentration, r²SCAN's change of gap differed by a median of 0.012 eV (28% of it), and for one in ten by over 0.04 eV, or more than its own size. Between two shapes of cell, for 120 donors and acceptors in r²SCAN, the dopant's effect on the Fermi level differed by a median of 0.006 eV (2% of its depth), and for one in ten by over 0.04 eV (9%). Its effect on the mass differed by under 4% of the mass for nine in ten.", "HSE06, a screened hybrid": {"k_mesh": "2×2×2, shifted off Γ", "spin": "It was run without spin.", "outcome": "Each dopant gives 1 free electron to the host's conduction band, or 1.2×10²¹ cm⁻³.", "undoped_gap_eV": 2.514, "gap_change_eV": 0.259, "conduction_edge": {"shift_eV": 0.289, "weight_kept_percent": 74, "on_the_dopant_percent": 9.2, "split_between": [{"shift_eV": -1.967, "weight_percent": 23}, {"shift_eV": 0.289, "weight_percent": 74}]}, "valence_edge": {"shift_eV": 0.029, "weight_kept_percent": 82, "on_the_dopant_percent": 0.0}, "free_electrons": {"with_the_dopant": {"fermi_level_above_the_conduction_edge_eV": 0.844, "fermi_level_above_the_valence_edge_eV": 3.617, "absorption_edge's_rise_eV": 1.243, "optical_mass_in_electron_masses": 0.506, "unscreened_plasma_energy_eV": 1.79}, "undoped_in_a_uniform_background": {"gap_change_eV": -0.136, "fermi_level_above_the_conduction_edge_eV": 1.214, "absorption_edge's_rise_eV": 1.219, "optical_mass_in_electron_masses": 0.437, "unscreened_plasma_energy_eV": 1.93}, "undoped_with_rigid_bands": {"fermi_level_above_the_conduction_edge_eV": 1.175, "absorption_edge's_rise_eV": 1.316, "optical_mass_in_electron_masses": 0.447, "optical_mass_by_axis": {"across c": 0.453, "along c": 0.435}, "unscreened_plasma_energy_eV": 1.9, "states_at_the_fermi_level_per_eV_cm3": 1.9e+21}}, "band_at_the_fermi_surface": {"slope_over_the_undoped_band's": 0.88, "with_only_the_seven_nearest_put_down_to_the_array": 0.87, "with_the_array's_own_slowing": 0.71, "weight_kept_percent": 76, "on_the_dopant_percent": 6.8, "mostly_in_its_shell": "p", "on_the_replaced_atom_when_undoped_percent": 1.3}, "scattering_potential_for_electrons_eV_ang3": 110.0, "impurity_bands_in_the_gap": [{"mean_eV": 0.68, "range_eV": [0.52, 0.71], "filled_percent": 100, "on_the_dopant_percent": 24, "on_its_neighbours_percent": 52, "can_hold_electrons": 2}], "dopant's_own_levels": [{"shell": "p", "lies": "in the conduction band", "mean_eV": 4.68, "range_eV": [4.68, 4.68], "filled_percent": 0, "on_the_dopant_percent": 40}, {"shell": "p", "lies": "in the conduction band", "mean_eV": 5.55, "range_eV": [5.51, 5.56], "filled_percent": 0, "on_the_dopant_percent": 28}], "energies_looked_at_eV": [-1.1, 6.3]}, "r²SCAN, a meta-GGA": {"k_mesh": "4×4×4, shifted off Γ", "spin": "It was run without spin.", "outcome": "Each dopant gives 1 free electron to the host's conduction band, or 1.2×10²¹ cm⁻³.", "undoped_gap_eV": 1.232, "gap_change_eV": 0.419, "conduction_edge": {"shift_eV": 0.46, "weight_kept_percent": 64, "on_the_dopant_percent": 12.0, "split_between": [{"shift_eV": -1.101, "weight_percent": 31}, {"shift_eV": 0.46, "weight_percent": 64}]}, "valence_edge": {"shift_eV": 0.041, "weight_kept_percent": 80, "on_the_dopant_percent": 0.0, "split_between": [{"shift_eV": -0.466, "weight_percent": 7}, {"shift_eV": 0.041, "weight_percent": 80}]}, "free_electrons": {"with_the_dopant": {"fermi_level_above_the_conduction_edge_eV": 0.799, "fermi_level_above_the_valence_edge_eV": 2.45, "absorption_edge's_rise_eV": 1.352, "optical_mass_in_electron_masses": 0.537, "unscreened_plasma_energy_eV": 1.74}, "undoped_in_a_uniform_background": {"gap_change_eV": -0.025, "fermi_level_above_the_conduction_edge_eV": 1.222, "absorption_edge's_rise_eV": 1.332, "optical_mass_in_electron_masses": 0.469, "unscreened_plasma_energy_eV": 1.86}, "undoped_with_rigid_bands": {"fermi_level_above_the_conduction_edge_eV": 1.216, "absorption_edge's_rise_eV": 1.35, "optical_mass_in_electron_masses": 0.47, "optical_mass_by_axis": {"across c": 0.477, "along c": 0.457}, "unscreened_plasma_energy_eV": 1.86, "states_at_the_fermi_level_per_eV_cm3": 2e+21}, "rigid_bands'_change_with_spin_orbit_coupling": {"fermi_level's_depth_eV": 0.001, "optical_mass_percent": 0}}, "band_at_the_fermi_surface": {"slope_over_the_undoped_band's": 0.87, "with_only_the_seven_nearest_put_down_to_the_array": 0.87, "with_the_array's_own_slowing": 0.7, "weight_kept_percent": 76, "on_the_dopant_percent": 6.0, "mostly_in_its_shell": "p", "on_the_replaced_atom_when_undoped_percent": 1.2}, "scattering_potential_for_electrons_eV_ang3": 110.0, "impurity_bands_in_the_gap": [{"mean_eV": 0.31, "range_eV": [0.09, 0.38], "filled_percent": 100, "on_the_dopant_percent": 19, "on_its_neighbours_percent": 49, "can_hold_electrons": 2}], "dopant's_own_levels": [{"shell": "p", "lies": "in the conduction band", "mean_eV": 3.48, "range_eV": [3.46, 3.51], "filled_percent": 0, "on_the_dopant_percent": 36}], "energies_looked_at_eV": [-1.1, 5.2]}, "TASK, a meta-GGA made for band gaps": {"k_mesh": "4×4×4, shifted off Γ", "spin": "It was run without spin.", "outcome": "Each dopant gives 1 free electron to the host's conduction band, or 1.2×10²¹ cm⁻³.", "undoped_gap_eV": 2.069, "gap_change_eV": 0.266, "conduction_edge": {"shift_eV": 0.318, "weight_kept_percent": 76, "on_the_dopant_percent": 7.5, "split_between": [{"shift_eV": -1.815, "weight_percent": 20}, {"shift_eV": 0.318, "weight_percent": 76}]}, "valence_edge": {"shift_eV": 0.052, "weight_kept_percent": 80, "on_the_dopant_percent": 0.0, "split_between": [{"shift_eV": -0.474, "weight_percent": 7}, {"shift_eV": 0.052, "weight_percent": 80}]}, "free_electrons": {"with_the_dopant": {"fermi_level_above_the_conduction_edge_eV": 0.796, "fermi_level_above_the_valence_edge_eV": 3.13, "absorption_edge's_rise_eV": 1.2, "optical_mass_in_electron_masses": 0.55, "unscreened_plasma_energy_eV": 1.72}, "undoped_in_a_uniform_background": {"gap_change_eV": -0.068, "fermi_level_above_the_conduction_edge_eV": 1.15, "absorption_edge's_rise_eV": 1.22, "optical_mass_in_electron_masses": 0.458, "unscreened_plasma_energy_eV": 1.88}, "undoped_with_rigid_bands": {"fermi_level_above_the_conduction_edge_eV": 1.139, "absorption_edge's_rise_eV": 1.277, "optical_mass_in_electron_masses": 0.46, "optical_mass_by_axis": {"across c": 0.467, "along c": 0.446}, "unscreened_plasma_energy_eV": 1.88, "states_at_the_fermi_level_per_eV_cm3": 2e+21}}, "band_at_the_fermi_surface": {"slope_over_the_undoped_band's": 0.84, "with_only_the_seven_nearest_put_down_to_the_array": 0.83, "with_the_array's_own_slowing": 0.66, "weight_kept_percent": 73, "on_the_dopant_percent": 8.2, "mostly_in_its_shell": "p", "on_the_replaced_atom_when_undoped_percent": 1.2}, "scattering_potential_for_electrons_eV_ang3": 100.0, "impurity_bands_in_the_gap": [{"mean_eV": 0.33, "range_eV": [0.2, 0.39], "filled_percent": 100, "on_the_dopant_percent": 19, "on_its_neighbours_percent": 51, "can_hold_electrons": 2}], "dopant's_own_levels": [{"shell": "p", "lies": "in the conduction band", "mean_eV": 4.0, "range_eV": [3.8, 4.12], "filled_percent": 0, "on_the_dopant_percent": 38}], "energies_looked_at_eV": [-1.2, 5.8]}, "LAK, a meta-GGA made for gaps and bonding": {"k_mesh": "4×4×4, shifted off Γ", "spin": "It was run without spin.", "outcome": "Each dopant gives 1 free electron to the host's conduction band, or 1.2×10²¹ cm⁻³.", "undoped_gap_eV": 1.465, "gap_change_eV": 0.39, "conduction_edge": {"shift_eV": 0.435, "weight_kept_percent": 68, "on_the_dopant_percent": 11.0, "split_between": [{"shift_eV": -1.264, "weight_percent": 28}, {"shift_eV": 0.435, "weight_percent": 68}]}, "valence_edge": {"shift_eV": 0.045, "weight_kept_percent": 80, "on_the_dopant_percent": 0.0, "split_between": [{"shift_eV": -0.466, "weight_percent": 8}, {"shift_eV": 0.045, "weight_percent": 79}]}, "free_electrons": {"with_the_dopant": {"fermi_level_above_the_conduction_edge_eV": 0.796, "fermi_level_above_the_valence_edge_eV": 2.651, "absorption_edge's_rise_eV": 1.32, "optical_mass_in_electron_masses": 0.539, "unscreened_plasma_energy_eV": 1.73}, "undoped_in_a_uniform_background": {"gap_change_eV": -0.009, "fermi_level_above_the_conduction_edge_eV": 1.185, "absorption_edge's_rise_eV": 1.309, "optical_mass_in_electron_masses": 0.469, "unscreened_plasma_energy_eV": 1.86}, "undoped_with_rigid_bands": {"fermi_level_above_the_conduction_edge_eV": 1.181, "absorption_edge's_rise_eV": 1.315, "optical_mass_in_electron_masses": 0.469, "optical_mass_by_axis": {"across c": 0.475, "along c": 0.458}, "unscreened_plasma_energy_eV": 1.86, "states_at_the_fermi_level_per_eV_cm3": 2e+21}}, "band_at_the_fermi_surface": {"slope_over_the_undoped_band's": 0.87, "with_only_the_seven_nearest_put_down_to_the_array": 0.86, "with_the_array's_own_slowing": 0.7, "weight_kept_percent": 76, "on_the_dopant_percent": 6.3, "mostly_in_its_shell": "p", "on_the_replaced_atom_when_undoped_percent": 1.2}, "scattering_potential_for_electrons_eV_ang3": 110.0, "impurity_bands_in_the_gap": [{"mean_eV": 0.35, "range_eV": [0.16, 0.4], "filled_percent": 100, "on_the_dopant_percent": 20, "on_its_neighbours_percent": 50, "can_hold_electrons": 2}], "dopant's_own_levels": [{"shell": "p", "lies": "in the conduction band", "mean_eV": 3.67, "range_eV": [3.52, 3.72], "filled_percent": 0, "on_the_dopant_percent": 36}], "energies_looked_at_eV": [-1.1, 5.4]}, "agreement": "The methods agree on the number of free carriers. At the undoped lattice the gap widens in HSE06, r²SCAN, TASK and LAK. Against the rigid bands', the optical mass rises in HSE06, r²SCAN, TASK and LAK."}, "run_times": ["PBEsol relaxation of a doped cell in VASP, 12 runs (32 to 72 atoms): 142 to 1,493 s each on 8 vCPUs (AMD EPYC).", "r²SCAN relaxation of a doped cell in VASP, 14 runs (32 to 72 atoms): 1,211 to 7,697 s each on 32 vCPUs (AMD EPYC).", "r²SCAN relaxation of a doped cell in VASP, 5 runs (32 atoms): 957 to 1,729 s each on 16 vCPUs (AMD EPYC, Intel Xeon).", "r²SCAN bands of the doped cell in VASP (72 atoms): 713 s on 32 vCPUs (Intel Xeon).", "r²SCAN stress of the doped cell in VASP (72 atoms): 1,797 s on 16 vCPUs (AMD EPYC).", "r²SCAN stress of the undoped cell in VASP (72 atoms): 1,327 s on 16 vCPUs (AMD EPYC).", "r²SCAN bands of the undoped cell in VASP (72 atoms): 397 s on 32 vCPUs (AMD EPYC).", "r²SCAN bands of the undoped cell with carriers in a uniform background in VASP (72 atoms): 631 s on 32 vCPUs (AMD EPYC).", "TASK bands of the doped cell in VASP (72 atoms): 1,004 s on 32 vCPUs (Intel Xeon).", "TASK bands of the undoped cell in VASP (72 atoms): 701 s on 32 vCPUs (AMD EPYC).", "TASK bands of the undoped cell with carriers in a uniform background in VASP (72 atoms): 795 s on 32 vCPUs (AMD EPYC).", "LAK bands of the doped cell in VASP (72 atoms): 530 s on 32 vCPUs (AMD EPYC).", "LAK bands of the undoped cell in VASP (72 atoms): 556 s on 32 vCPUs (AMD EPYC).", "LAK bands of the undoped cell with carriers in a uniform background in VASP (72 atoms): 616 s on 32 vCPUs (AMD EPYC).", "HSE06 bands of the doped cell in VASP (72 atoms): 4,762 s on 32 vCPUs (AMD EPYC).", "HSE06 bands of the undoped cell in VASP (72 atoms): 3,887 s on 32 vCPUs (Intel Xeon).", "HSE06 bands of the undoped cell with carriers in a uniform background in VASP (72 atoms): 5,022 s on 32 vCPUs (AMD EPYC)."]}